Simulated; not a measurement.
{"formula": "EuMnSbF", "space_group": "P4/nmm", "property": "orbital make-up of the electronic states", "method": {"name": "r²SCAN, with Löwdin's projections of the states", "program": "our DFT code", "known_error": "In our tests on 61 crystals, our DFT code and VASP agreed within 0.05 eV on a centre and 1 point on a share nine times in ten, but another choice of orbitals often changes a share by 10 to 60% of itself, and typically moves a centre by 0.1 eV, or by 0.3 for an early metal's d and 0.7 for a metal's p."}, "notes": ["Our DFT code projects the states on free atoms' orbitals, made orthogonal by Löwdin's method, and our own script averages over energy, so counts and shares are approximate.", "A shell's centre is the mean energy of the middle 80% of its filled states, over all its element's atoms, and its marks are the means around their 10% and 90% points. Its count includes its share of the bonds, so a formally empty shell has one too.", "What a shell has below the lowest energy that is counted, as in the 2s bands of N, O and F, is left out, so its count can be short.", "Energies are from the valence-band top, and states are counted down to −12 eV, or −17 for Sb 5s. A shell may have gaps between its marks, so its centre is a mean and needn't be a level. Weight in a distant band can pull a mark far out, and the centre too.", "The shares of the highest filled and the lowest empty state are means over any states that are degenerate with them. Those within 0.3 eV can differ, since a flatter band nearby can outweigh that state.", "The rest of the states lies in shells that aren't named, such as most elements' outer s, or in no orbital, as between the atoms. Most metals' empty p shells aren't projected on, so their neighbours' counts and shares take in part of that weight.", "The d shell of Eu is wide enough to take in part of the neighbours' states, so its weight in the filled states can be too high.", "These states are calculated without spin–orbit coupling, which would split Eu 4f and Sb 5p, and could mix or swap the make-up of the band edges.", "The remaining notes are on the crystal's structure and ground state.", "r²SCAN can make the volume of a compound of divalent Eu 5% too small.", "r²SCAN puts europium's filled 4f states too high, so the real gap may be much wider than r²SCAN's.", "With spin–orbit coupling a gap in r²SCAN is usually too narrow, so it needn't be nearer the real one than the gap without.", "r²SCAN can choose the wrong magnetic order, or give one to a crystal that really has none."], "caution": "The crystal's structure or ground state is in some doubt; see the notes after the results.", "values": {"filled_shells": {"Eu 5d": {"electrons_per_atom": 1.1, "centre_eV": -5.25, "lower_mark_eV": -9.7, "upper_mark_eV": -1.4}, "Eu 4f": {"electrons_per_atom": 6.9, "centre_eV": -0.12, "lower_mark_eV": -0.2, "upper_mark_eV": 0.0}, "Mn 3d": {"electrons_per_atom": 5.5, "centre_eV": -3.73, "lower_mark_eV": -4.7, "upper_mark_eV": -1.8}, "Sb 5s": {"electrons_per_atom": 1.6, "centre_eV": -9.98, "lower_mark_eV": -10.6, "upper_mark_eV": -7.0}, "Sb 5p": {"electrons_per_atom": 4.1, "centre_eV": -2.98, "lower_mark_eV": -4.9, "upper_mark_eV": -1.4}, "F 2p": {"electrons_per_atom": 5.5, "centre_eV": -7.17, "lower_mark_eV": -7.6, "upper_mark_eV": -6.7}}, "shares_within_0.3_eV_of_the_valence_band_top_percent": {"Eu 4f": 97, "Mn 3d": 1, "Eu 5d": 1}, "shares_within_0.3_eV_of_the_conduction_band_bottom_percent": {"Mn 3d": 64, "Eu 5d": 14, "Eu 4f": 3, "Sb 5p": 2, "F 2p": 1, "the rest": 17}, "shares_of_the_highest_filled_state_percent": {"Eu 4f": 98, "F 2p": 1, "Mn 3d": 1, "Eu 5d": 1}, "shares_of_the_lowest_empty_state_percent": {"Mn 3d": 59, "Eu 5d": 16, "Eu 4f": 3, "F 2p": 2, "Sb 5p": 1, "the rest": 19}}, "structure": {"origin_choice": 2, "cell": {"a": 4.276, "c": 9.355}, "sites": [["Eu", "2c", 0.25, 0.25, 0.3578], ["Mn", "2a", 0.75, 0.25, 0], ["Sb", "2c", 0.25, 0.25, 0.818], ["F", "2b", 0.75, 0.25, 0.5]], "relaxed_in": "r²SCAN", "starting_structure": "a measured one from the Crystallography Open Database"}, "ground_state": {"method": "r²SCAN", "program": "our DFT code", "energy_above_hull_meV_per_atom": 0, "magnetic_order": "antiferromagnetic", "kind_of_order_is_decided_in_this_method": false}, "notes_on_the_results": {"notes": ["The remaining notes are on the crystal's structure and ground state.", "The magnetic order is undecided, since the lowest states are too close to rank with confidence.", "In its magnetic order, a distortion strains the crystal by up to 0.2%, which is averaged out in the structure that is given."]}, "run_times": {"this_property": ["Our DFT code, r²SCAN single point with density of states (8 atoms, 147 k-points, 1,014-point k-mesh for the density of states, spin-polarised): 59 s on 16 vCPUs (AMD EPYC)."]}}